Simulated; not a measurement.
{"formula": "CsK2In3Cl6", "space_group": "C2/m", "property": "band gap", "method": {"name": "HSE06, without phonons or spin–orbit coupling, but for the values that name the coupling", "program": "dft", "known_error": "In our tests on 31 oxides and halides of Zn, Cd, Ga, In, Ge, Sn or Sb, HSE06's gap was nearly always narrower than the measured one, by 0.55 eV on average."}, "notes": ["Coordinates of k are in the reciprocal axes of the conventional cell."], "values": {"band_gap_eV": 3.31, "gap_type": "indirect", "valence_top_at": "zone-boundary point k = (0.5, 0.5, −0.5)", "conduction_bottom_at": "zone-boundary point k = (1, 0, −0.5)", "least_direct_gap_eV": 3.63, "least_direct_gap_at": "zone-boundary point k = (1, 0, −0.5)", "band_gap_with_spin_orbit_eV": 3.29}, "structure": {"cell": {"a": 19.489, "b": 4.563, "c": 8.77, "beta": 94.07}, "sites": [["Cs", "2a", 0, 0, 0], ["K", "4i", 0.3255, 0, 0.6298], ["In", "2c", 0, 0, 0.5], ["In", "4i", 0.3368, 0, 0.1356], ["Cl", "4i", 0.1674, 0, 0.6222], ["Cl", "4i", 0.1958, 0, 0.1329], ["Cl", "4i", 0.4755, 0, 0.7246]], "relaxed_in": "r²SCAN+rVV10", "starting_structure": "a calculated one from the Alexandria database"}, "ground_state": {"method": "r²SCAN+rVV10", "program": "dft", "energy_above_hull_meV_per_atom": 97, "band_gap_eV": 2.74, "magnetic_order": "none"}, "notes_on_the_results": {"notes": ["The gap with spin–orbit coupling is HSE06's, less the 0.02 eV that the coupling takes from the gap in r²SCAN on this structure."]}, "run_times": {"this_property": ["HSE06 single point with band energies (12 atoms, 30 k-points, bands at 7 k-points): 22 s on 16 vCPUs (Intel Xeon).", "r²SCAN single point, 2 runs (12 atoms): 13 s (24 k-points) and 20 s (120 k-points) on 4 vCPUs (Intel Xeon).", "r²SCAN single point with band energies (12 atoms, 24 k-points, bands at 80 k-points): 14 s on 16 vCPUs (Intel Xeon).", "r²SCAN single point with band energies (12 atoms, 24 k-points, bands at 27 k-points): 15 s on 4 vCPUs (Intel Xeon).", "r²SCAN+SOC single point with band energies (12 atoms, 24 k-points, with a search for the band edges over many further k-points): 13 s on 16 vCPUs (Intel Xeon).", "Together these used 16 vCPU-minutes.", "Of these, the runs added for a study of the band edges with spin–orbit coupling (methods run: r²SCAN, r²SCAN+SOC) used 10 vCPU-minutes.", "A calculation may also rest on runs that weren't added for it."]}}